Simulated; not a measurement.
{"formula": "CaIrF6", "space_group": "R-3", "property": "Mössbauer parameters", "of": {"nucleus": "193Ir"}, "method": {"name": "r²SCAN", "program": "dft", "known_error": "These runs use the DFT code's usual PAW data, as the ground state did."}, "notes": ["The hyperfine field rests on the calculated magnetic order, leaves out its orbital and dipolar parts, which can be as large, and isn't given as a value. It has hardly been tested at this nucleus, and may be several times off.", "Spin–orbit coupling is left out, which can move the gradients at and beside Ir. In our tests it moved some heavy elements' by next to nothing, and Bi's in Bi₂Se₃ by over half.", "The gradients are those of the magnetic state, whose order, uneven filling of the orbitals or slight distortion can give a site a gradient or an asymmetry that the structure's symmetry forbids.", "The gradient at Ir depends on how its open d shell is filled, which spin–orbit coupling, left out here, can change. In our tests on four salts of Fe with nearly degenerate d orbitals, the splittings were mostly 1.6 to 3 times too large.", "The remaining notes are on the crystal's structure and ground state.", "The magnetic orders were compared without spin–orbit coupling, which is strong on Ir, and can change which is lowest.", "r²SCAN can choose the wrong magnetic order, or give one to a crystal that really has none."], "caution": "The crystal's structure or ground state is in some doubt; see the notes after the results.", "structure": {"cell": {"a": 5.29, "c": 14.804}, "sites": [["Ca", "3a", 0, 0, 0], ["Ir", "3b", 0, 0, 0.5], ["F", "18f", 0.0325, 0.3752, 0.2441]], "relaxed_in": "r²SCAN", "starting_structure": "a calculated one, made by putting other elements into a structure from the Materials Project or the Crystallography Open Database and relaxing it with the learned potential PET-OMat"}, "values": {"sites": {"Ir": {"isomer_shift_mm_per_s": -1.76, "quadrupole_splitting_mm_per_s": 7.09, "Vzz_1e21_V_per_m2": 46.0, "asymmetry": 0, "Vzz_axis": "along c", "contact_hyperfine_field_T": null}}}, "ground_state": {"method": "r²SCAN", "program": "dft", "energy_above_hull_meV_per_atom": 0, "magnetic_order": "ferromagnetic", "kind_of_order_is_decided_in_this_method": false}, "notes_on_the_results": {"notes": ["The parameters are for atoms at rest. Velocities are for the γ ray of 73 keV. The splitting has the sign of eQVzz, for the ground level's tabulated quadrupole moment Q of +751 mb (Stone, IAEA, INDC(NDS)-0833, 2021).", "At Ir the calculation gives a contact hyperfine field of −48.0 T, counted as positive along the crystal's net spin moment.", "By Löwdin's projections in the DFT code, Ir's d orbitals hold 6.69 electrons, and dxy + dx²−y² − (dxz + dyz)/2 − dz² is +0.62, with z along the axis of Vzz. These counts move charge from anions to cations, so they compare only between sites with like neighbours, and to about 0.03 electron. A positive imbalance makes Vzz more positive, but uneven p orbitals, which aren't counted, often outweigh it.", "The isomer shift is against Ir metal, from the density at the nucleus by a straight line that is fitted to the measured shifts of 7 sites. So few sites make the known error itself unsure, and five of them are complex ions, which we calculated in salts of our own choice.", "The remaining notes are on the crystal's structure and ground state.", "The magnetic order is undecided, since the lowest states are too close to rank with confidence.", "The gap depends on the order: in r²SCAN and on the same k-points, another state, with opposed spins and no net moment, has a gap that is 0.09 eV wider.", "Without a U, the gap in r²SCAN of a compound with moments on an open d shell can be several times too narrow.", "We don't give the band gap with spin–orbit coupling, which is in doubt."]}, "run_times": {"this_property": ["r²SCAN single point with electric field gradients (8 atoms, 400 k-points, spin-polarised): 61 s on 4 vCPUs (Intel Xeon).", "r²SCAN single point (8 atoms, 400 k-points, spin-polarised): 37 s on 4 vCPUs (AMD EPYC).", "Together these used 6.5 vCPU-minutes."]}}